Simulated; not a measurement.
{"formula": "IrSn3Ge", "space_group": "C2/m", "property": "optical response and colour of a metal", "method": {"name": "r²SCAN", "program": "dft", "known_error": "In our tests on 21 metals, its reflectance near 633 nm missed the measured one by 4 percentage points in the median, but by 19 to 28 in copper, TiN and AuAl₂, and in an earlier test by 38 in VN."}, "notes": ["The spectrum is that of independent particles, without local fields or spin–orbit coupling. The free electrons' damping isn't calculated, but taken as 0.1 eV. The transitions between bands are smeared by 0.1 eV, and their lifetimes, which would smooth peaks and dips, are left out.", "A reflectance is a flat surface's at normal incidence, and the colour is that of its mirror reflection in daylight. They and ε are means over polarisations. The film is free-standing and has that mean ε, and the sunlight is AM1.5G. The sphere is far smaller than the wavelength, and a value for a range is a mean over photon energy.", "The lowest plasmon is taken as the first energy at which ε₁ rises through zero with an ε₂ under 2, or under 5 if that zero is sharp. The strongest peak of energy loss can lie far higher. Over 8 eV ε₁ often grazes zero, so the plasmon can be many eV wide, and another zero could have counted. Its energy hasn't been tested against measurement.", "The remaining notes are on the crystal's structure and ground state.", "r²SCAN puts grey tin, the reference for Sn, about 0.1 eV per atom too far below white tin, the metal (against the real difference in Mehl et al., arXiv:2010.07168). So a metal's formation energy can be about 0.1 eV too high for each Sn atom, as our fit to measured intermetallics also finds, with a wide scatter. That changes its energy above the hull only where elemental Sn is a competing phase."], "structure": {"cell": {"a": 10.467, "b": 8.504, "c": 6.389, "beta": 127.81}, "sites": [["Ir", "4i", 0.2366, 0, 0.1161], ["Sn", "4i", 0.4464, 0, 0.6784], ["Sn", "8j", 0.2286, 0.1915, 0.7501], ["Ge", "4i", 0.0562, 0, 0.2601]], "relaxed_in": "r²SCAN", "starting_structure": "a calculated one from the Alexandria database"}, "values": {"unscreened_plasma_energy_of_free_electrons_eV": 3.34, "least_unscreened_plasma_energy_over_polarisations_eV": 2.81, "polarisation_of_plasmon_and_onset": "in the direction in which the crystal conducts best", "lowest_plasmon_eV": 15.22, "interband_onset_eV": null, "reflectance_percent": {"450 nm": 60, "550 nm": 59, "633 nm": 60, "650 nm": 60}, "permittivity_at_633_nm": {"ε1": 4.9, "ε2": 35}, "interband_ε2": {"0.5 eV": 54, "0.75 eV": 40, "1 eV": 32, "1.25 eV": 34, "1.5 eV": 35, "2 eV": 34, "3 eV": 22, "5 eV": 9.0}, "colour_CIELAB": {"L*": 82, "a*": 1, "b*": 0, "C*": 1}, "sunlight_absorbed_by_an_opaque_piece_percent": 40, "daylight_through_a_10_nm_film_percent": 14, "width_of_hyperbolic_range_eV": 0.0, "absorption_of_a_small_sphere_in_water_um2_per_um3": {"400 to 700 nm": 9.5, "700 to 1350 nm": 3.4}, "mean_interband_ε2_from_800_to_2500_nm": 37}, "ground_state": {"method": "r²SCAN", "program": "dft", "energy_above_hull_meV_per_atom": 131, "magnetic_order": "none"}, "notes_on_the_results": {"notes": ["The free electrons' plasma energy is 3.34 eV (3.7 along b, 3.5 nearly perpendicular to the bc plane and 2.8 at 8° from c). The plasmon is given for light polarised in the direction in which the crystal conducts best. That polarisation's ε₁ first rises through zero at 0.87 eV, but with an ε₂ of 36 that is too damped to count as a plasmon. The lowest zero that is sharp, or has little loss, is the plasmon at 15.22 eV.", "For light polarised in the direction in which the crystal conducts best, the ε₂ of the transitions between bands is already over 1 at 0.3 eV, the lowest energy that is looked at, so no onset is given. A clear window, in which it stays under 1 just above the plasmon, is looked for only where the plasmon lies under 5 eV.", "At 633 nm, depending on the polarisation, the reflectance runs from 58 to 63%, a contrast of 5 points.", "The absorption of a small sphere of it in water has no strong, clear peak between 0.5 and 5 eV, but rises to 52 μm² per μm³ by 5 eV. The sphere's plasmon needs ε₁ near −3.5 and a small ε₂.", "From 2.00 eV to 2.74 eV, ε₁ is negative for one polarisation and positive for another, and that is the widest of several such stretches. But to count as hyperbolic it has to be larger in size than ε₂ in both, and no such range is 0.05 eV wide. Within that stretch it comes nearest at 2.44 eV, where ε is −3.8 + 26i at 19° from a and 6.7 + 28i at 19° from c."]}, "run_times": {"this_property": ["r²SCAN single point with independent-particle optics (10 atoms, 288 k-points, 144-point k-mesh for the optics, 148 bands, k·p interpolation between the k-points): 38 s on 16 vCPUs (AMD EPYC)."]}}